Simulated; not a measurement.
{"material": "amorphous Ta₈₂Ti₁₈ oxide", "nominal_atomic_percent": {"O": 70.67, "Ta": 24.05, "Ti": 5.28}, "how_its_cells_were_made": "The learned potential PET-MAD-S 1.6 cooled 6 melts of about 100 atoms (starting temperature 4000 to 4300 K) at 89 to 94 K/ps, with its pressure corrected to DFT's, to 45% of their starting temperature, and then to 300 K in a few ps. VASP, in r²SCAN+rVV10 without spin, then relaxed each glass's atoms and volume at 0 K. Springs kept the hot anions from pairing. So fast a quench leaves more disorder than a real glass has, and the composition may really crystallise or unmix.", "cell": "Number 2 of 6. One cell's values scatter about the glass's.", "atoms_in_the_cell": {"O": 70, "Ta": 24, "Ti": 5}, "structure": {"method": "A learned potential's quench, last relaxed in r²SCAN+rVV10 by our DFT code.", "cubic_cell_side_angstrom": 11.026, "positions_angstrom": {"O": [[7.45, 5.2, 4.8], [3.09, 5.88, 10.84], [8.09, 3.61, 2.57], [8.37, 4.19, 10.13], [4.14, 9.24, 4.83], [10.53, 8.39, 0.82], [3.27, 6.74, 5.03], [1.09, 8.88, 10.08], [4.72, 1.54, 6.89], [9.96, 10.15, 9.75], [9.88, 4.78, 4.07], [10.11, 4.36, 6.68], [10.3, 4.91, 1.37], [8.5, 8.09, 9.98], [6.99, 3.23, 6.52], [9.43, 1.74, 3.33], [1.58, 5.45, 3.86], [3.7, 4.42, 8.67], [3.68, 9.81, 7.51], [4.75, 10.6, 1.76], [10.08, 10.24, 6.19], [0.11, 6.61, 5.67], [5.82, 7.05, 10.68], [5.15, 7.99, 2.44], [3.28, 4.33, 2.37], [5.15, 4.43, 11.0], [5.48, 3.08, 3.11], [3.24, 1.4, 2.71], [1.89, 10.21, 1.38], [2.51, 8.01, 2.8], [7.9, 0.64, 8.41], [6.1, 5.12, 8.62], [3.53, 2.41, 10.9], [8.12, 5.86, 7.11], [7.83, 10.9, 0.07], [0.54, 0.23, 3.9], [5.22, 0.6, 4.44], [3.7, 8.61, 11.01], [6.89, 5.82, 1.8], [0.79, 2.85, 3.0], [4.56, 4.44, 6.02], [8.01, 8.36, 1.92], [4.07, 7.45, 8.62], [10.55, 5.92, 10.02], [6.06, 9.64, 9.4], [8.97, 10.09, 3.99], [6.13, 2.36, 8.85], [2.6, 0.55, 5.46], [2.2, 2.13, 8.02], [6.19, 10.56, 6.54], [6.94, 2.29, 0.51], [7.13, 0.73, 2.54], [11.01, 1.97, 5.87], [1.75, 4.35, 6.86], [9.06, 7.85, 5.57], [3.48, 10.96, 9.77], [8.11, 9.18, 7.56], [0.96, 0.92, 10.42], [9.73, 2.51, 0.77], [1.41, 8.71, 5.6], [10.77, 7.95, 8.12], [10.85, 8.03, 3.41], [5.06, 5.73, 3.72], [6.71, 8.68, 4.67], [8.11, 0.76, 5.74], [1.24, 3.85, 0.11], [2.79, 3.1, 4.89], [10.8, 3.17, 8.99], [10.02, 10.75, 1.5], [5.69, 6.81, 6.15]], "Ta": [[1.48, 7.32, 4.23], [5.09, 7.65, 4.55], [6.67, 4.55, 3.19], [3.47, 9.23, 1.67], [6.43, 5.13, 6.74], [10.08, 3.57, 2.63], [9.98, 0.77, 4.82], [6.62, 3.5, 10.2], [4.28, 9.3, 9.24], [10.28, 4.05, 10.59], [9.62, 9.1, 2.45], [4.57, 5.98, 9.64], [3.01, 4.12, 0.54], [5.31, 1.15, 2.76], [10.34, 7.77, 9.99], [7.87, 9.72, 5.79], [6.69, 1.47, 7.15], [1.92, 1.62, 3.94], [8.08, 10.02, 9.38], [4.18, 10.82, 6.02], [10.73, 8.48, 6.38], [0.42, 10.29, 0.09], [3.35, 4.84, 4.27], [9.38, 5.72, 5.64]], "Ti": [[6.5, 7.46, 1.27], [3.32, 3.49, 7.2], [2.54, 1.44, 9.72], [8.33, 1.15, 1.24], [0.38, 3.23, 7.27]]}}, "density": {"method": "The volume that VASP's r²SCAN+rVV10 gave after the learned potential's quench.", "known_error": "It was 4% from the measured density (root mean square) in 45 oxide glasses and dense films.", "g_per_cm3": 7.06}, "thermal_conductivity": {"method": "Calculated by the harmonic theory of Allen and Feldman, in r²SCAN+rVV10 without spin, by our plane-wave PAW DFT code. That relaxed the cell's atoms again at its volume, to 0.003 eV/Å, and found its force constants by perturbation theory, at 500 eV and Γ. They were interpolated to 4×4×4 wavevectors, with the long-ranged forces of the Born charges. A mode's diffusivity sums its couplings to the others by the heat flux, and we gave that sum's delta function a Gaussian's standard deviation of 1.1 meV, which is four spacings of the lower half of the modes. The modes have Bose–Einstein statistics, and the structure is frozen at every temperature. Anharmonicity, the long free paths of sound waves, any electrons' heat and a film's interfaces are left out.", "known_error": "It usually reads low, and it failed its check on films. For about 55 bulk oxide glasses at room temperature, it gave a median 0.8 of the measured value, and 0.65 to 1.1 for eight in ten. About a quarter of those were measured as diffusivities, which we multiplied by our own heat capacities. For 19 oxide and nitride films the median was 0.8 too, but that range was 0.5 to 1.6, and it predicted the changes between one laboratory's films no better than assuming none. In–Zn and In–Ga–Zn oxides read 0.45 to 0.75, and no oxide of Hf or Zr could be checked. Other temperatures are nearly unchecked, and the cold values can be much lower still, as Si₃N₄'s was at 100 K.", "at_300_k_w_per_m_k": 0.697, "along_x_y_and_z_at_300_k_w_per_m_k": [0.721, 0.694, 0.675], "by_temperature_w_per_m_k": {"100 K": 0.363, "150 K": 0.489, "200 K": 0.58, "250 K": 0.647, "300 K": 0.697, "400 K": 0.764, "500 K": 0.804, "600 K": 0.829}}, "dielectric_response": {"method": "Perturbation theory in r²SCAN+rVV10 by our DFT code, on a shifted 2×2×2 mesh, with the ions' part from the harmonic modes at Γ. One soft mode can dominate that part in a cell.", "known_error": "These weren't themselves checked against measurements. In 356 oxide cells both constants were a median 2% above those of a method in VASP, whose static constant erred by about 25% against measured oxides. That one was 1.6 to 1.8 times too high for five of nine films with much La or Zr, and only 0.4 to 0.6 of the four highest measured constants, those of Nb₂O₅, SrTa₂O₆, LaLuO₃ and a bismuth borate.", "electronic_dielectric_constant": 4.5, "static_dielectric_constant": 21.3, "mean_born_charges_e": {"O": -2.57, "Ta": 6.41, "Ti": 5.15}}, "run_times": ["r²SCAN+rVV10 relaxation, perturbation theory with a field and Allen–Feldman sums in our DFT code (99 atoms): 618 s on 16 vCPUs (AMD EPYC)."]}